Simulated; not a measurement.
{"formula": "MgAl2O4", "space_group": "Cmcm", "property": "surface energy and band edges", "of": {"face": "(1 3 0)", "termination": "MgO, with 2 O at 0.32 Å beneath it as cut"}, "method": {"name": "r²SCAN on a slab, with HSE06 for the band edges that are marked so", "program": "dft", "known_error": "In our tests on ten faces, ionisation energies were on average 0.4 eV off in HSE06 and 0.8 in r²SCAN, and up to 1.1 and 1.7 too low (MgO), and seven faces' affinities 0.3 and 0.4 eV off on average, and up to 0.9 and 1.2; the surface energy is untested."}, "notes": ["The band edges are the crystal's own, and leave out the face's states in the gap.", "The cut breaks 13.8 Al–O (1.89 to 1.98 Å) and 10.3 Mg–O (2.02 to 2.20 Å) bonds per nm², for the two new faces together.", "The slab is bare and stoichiometric. A learned potential (PET-OMat) chose its cut and starting positions, from which r²SCAN relaxed it, with its middle held. A reconstruction may have been missed.", "The remaining notes are on the crystal's structure and ground state.", "The gap in r²SCAN is typically 20 to 30% too narrow, by our tests."], "caution": "Some of these results are doubtful; see the notes after them.", "structure": {"cell": {"a": 2.775, "b": 9.17, "c": 9.372}, "sites": [["Mg", "4c", 0, 0.1113, 0.25], ["Al", "8f", 0, 0.3656, 0.0731], ["O", "4a", 0, 0, 0], ["O", "4c", 0, 0.4518, 0.25], ["O", "8f", 0, 0.2699, 0.6101]], "relaxed_in": "r²SCAN", "starting_structure": "a calculated one from the Open Quantum Materials Database", "slab": {"atoms": 112, "thickness_A": 16.4, "surface_cell": {"a": 6.19, "b": 9.37, "gamma": 90.0}}}, "values": {"surface_energy_J_per_m2": 1.31, "ionisation_energy_eV": 5.85, "electron_affinity_eV": -0.31, "ionisation_energy_hse06_eV": 6.62, "electron_affinity_hse06_eV": -0.51, "gap_at_face_eV": 4.54, "empty_surface_states_below_conduction_bottom_eV": 1.62, "tensile_surface_stress_averaged_over_directions_N_per_m": 4.4, "outer_atoms_move_out_from_slab_middle_A": {"Mg": -0.1, "O": 0.09}}, "measured": ["Measured on MgAl2O4 (spinel, Fd-3m): mean surface energy 1.8 J/m² (surface enthalpy, derived indirectly, oxide melt solution calorimetry).", "Measured on MgAl2O4 (spinel, Fd-3m): mean surface energy 1.8 J/m² (surface enthalpy, average over faces, derived indirectly, oxide melt solution calorimetry)."], "ground_state": {"method": "r²SCAN", "program": "dft", "energy_above_hull_meV_per_atom": 97, "magnetic_order": "none"}, "notes_on_the_results": {"notes": ["The lowest of the face's empty states lies only 1.31 eV under the vacuum level, and so may reach well outside the face.", "The gap is wider than any in our tests, so the band edges may be off by more than in those.", "The remaining notes are on the crystal's structure and ground state.", "The crystal lies 97 meV per atom above another structure of this formula, a measured one (COD 9005807) in space group Fd-3m."]}, "run_times": {"this_property": ["The learned potential PET-OMat, first guess at the structure, which DFT may not use (14 atoms): 12 s on 4 vCPUs (AMD EPYC).", "The learned potential PET-OMat, screening and relaxations of candidate slabs, 3 runs (at most 128 atoms): from 66 s (1 face) to 9.2 min (13 faces) on 16 vCPUs (AMD EPYC), summing to 12 min.", "r²SCAN relaxation in a fixed cell, 8 runs (cell with vacuum): from 11 s (28 atoms, 36 k-points, 6 steps) to 79 s (168 atoms, 4 k-points, 6 steps) on 16 vCPUs, summing to 4.3 min.", "r²SCAN single point, 11 runs (cell with vacuum): from 10 s (56 atoms, 9 k-points) to 46 s (168 atoms, 9 k-points) on 16 vCPUs (AMD EPYC), summing to 4.4 min.", "r²SCAN single point, 6 runs: from 7 s (14 atoms, 144 k-points) to 28 s (70 atoms, 4 k-points, cell with vacuum) on 4 vCPUs (AMD EPYC), summing to 79 s.", "r²SCAN single point with band energies, 4 runs (cell with vacuum): from 47 s (42 atoms, 64 k-points, bands at 59 k-points) to 85 s (168 atoms, 9 k-points, bands at 12 k-points) on 16 vCPUs (AMD EPYC), summing to 4.1 min.", "r²SCAN single point with band energies, 2 runs (14 atoms, bands at 1 k-point): 6 s (40 k-points) and 7 s (96 k-points) on 4 vCPUs (AMD EPYC).", "HSE06 single point with band energies (14 atoms, 40 k-points, bands at 3 k-points): 10 s on 16 vCPUs (AMD EPYC).", "HSE06 single point, 4 runs (cell with vacuum): from 94 s (28 atoms, 15 k-points) to 55 min (112 atoms, 4 k-points) on 16 vCPUs (AMD EPYC), summing to 70 min.", "Together these used 25 vCPU-hours.", "These runs were for 4 cuts of its faces together."]}}